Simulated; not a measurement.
{"title": "Co-reactant's ligand exchange, on hydroxylated monoclinic HfO₂(-111), with 2.3 terminal OH and 2.3 bridging OH per nm²: first CoCp₂ binds at O–H and loses Cp as CpH; and in this step H₂O replaces the grafted group's Cp with OH, releasing CpH", "sort": "co-reactant's ligand exchange", "process": "Steps of this sort occur in a co-reactant's half-cycle of atomic layer deposition. These molecules and this surface are one of many combinations that were calculated for comparison, and need not be a working process.", "equation": "O–Co(C₅H₅)* + H₂O → O–Co(OH)* + CpH", "notation": "A star marks what is bound to the surface. The atoms before a grafted atom count the surface's hydrogens that its ligands have taken, and it may be bonded to more. Cp is cyclopentadienyl.", "surface": "hydroxylated monoclinic HfO₂(-111), with 2.3 terminal OH and 2.3 bridging OH per nm², carrying the product of O–H* + CoCp₂ → O–Co(C₅H₅)* + CpH. Its Co atom is bonded to two O of the face's own", "molecules": ["CoCp₂, bis(cyclopentadienyl)cobalt", "H₂O, water", "CpH, cyclopentadiene"], "series": [{"series": "on several surfaces: first CoCp₂ binds at X–H and loses Cp as CpH; and in this step H₂O replaces the grafted group's Cp with OH, releasing CpH", "what_changes": "the surface", "here": "hydroxylated monoclinic HfO₂(-111), with 2.3 terminal OH and 2.3 bridging OH per nm²"}, {"series": "on hydroxylated monoclinic HfO₂(-111), with 2.3 terminal OH and 2.3 bridging OH per nm²: first M(C₅H₅)₂ binds at O–H and loses Cp as CpH; and in this step H₂O replaces the grafted group's Cp with OH, releasing CpH", "what_changes": "the central atom M", "here": "Co"}], "method": {"slab": "The slab was cut from the bulk crystal, with 3 trilayers, of which the lowest is held. Water was split on it, at places that were sought with the learned potential PET-MAD and ranked in r²SCAN+rVV10. Its back has the same ending, which is held too. The cell has r²SCAN+rVV10's own lattice constants. A terminal OH can lean over to bridge two Hf at almost no change of energy, so an adsorbate can move it. On the like face of ZrO₂ every OH is bridging. For this record DFT relaxed all but the 45 held atoms of the slab's 136 (CoHf₃₆C₅H₁₆O₇₈), in a periodic cell of 11.87 by 12.09 Å at 114° (1.31 nm²) that is 27.5 Å high.", "dft": "Plane-wave PAW DFT in our DFT code, with a cutoff of 540 eV (around which the plane waves fade out), the Γ point alone, Gaussian smearing of 0.01 eV and a dipole correction. Each gas is one molecule in a box, at the same cutoff. Structures were converged on r²SCAN+rVV10's own forces, to 0.03 eV/Å unless a doubt says otherwise, by our optimiser, in which a learned potential only chooses the next point. Each energy is then a single point with a search for lower electronic states, magnetic ones included. The values in HSE06-D3(BJ), rev-vdW-DF2, RPBE and ωB97M-V are such single points on r²SCAN+rVV10's structures, and not those methods' own minima or saddles. RPBE has no dispersion term, so can put a state that dispersion binds, as it does a large adsorbed molecule, far too high.", "search": "Paths were searched with the potential PET-MAD (PET-MAD-S 1.6, learned from r²SCAN without spin), with D3(BJ) added. From 6 choices of reacting atoms it relaxed 189 poses with the bonds half made, tried to climb from 9 of them to saddles, and drove the bonds from 20 other starts, and found 13 paths, repeats included. The choices were of these sorts: at the grafted Co, with the molecule's hydrogen going straight to the C₅H₅; at the grafted Co, with the molecule's proton passed on by an OH bonded to two Hf; at the grafted Co, with the molecule's proton passed on by an OH bonded to one Hf. A second learned potential made 125 further searches for saddles and relaxed 200 poses of the adsorbed gas. The path that is given began as the second potential's proposal. 4 of the lowest paths were then tried in DFT. The record gives one that runs downhill from the gas if there is one, and otherwise the lowest, preferring those without side reactions. Each saddle has a negative curvature in DFT, and was followed down on both sides. A lower path, or another reaction altogether, may exist. Any barrier between the gas and the path's start wasn't searched for in DFT.", "zero_point_terms": "They are harmonic, from the vibrations of 14 atoms at and around the reacting bonds, with all the others held. Each is for r²SCAN+rVV10's own states, and needn't suit a method whose value is between others.", "warnings": "The optimiser's points go through the program's interface for dynamics, which can warn of a trajectory's energy whenever the search jumps to an unrelated structure. A real change of electronic state at a given structure shows against its single point, and is then listed as a doubt."}, "known_errors": ["This sort of step missed our check against measurements. Against 4 measured apparent activation energies, of silanes with silica's OH and of water with Al–CH₃, with zero-point terms added, r²SCAN+rVV10 was off by 0.27 eV on average (31% of their mean size), and too low in 2. On the same structures the error was 0.26 eV (30%) in HSE06-D3(BJ), 0.28 eV (33%) in rev-vdW-DF2, 0.48 eV (56%) in RPBE. Of 5 differences over 0.3 eV between those cases, r²SCAN+rVV10 had the right sign in 3, and was off by 0.45 eV (55%) on average. One reference was measured in supercritical CO₂, and one is our slope through two measured rates. No barrier of a metal precursor, or on a nitride, was checked. As a rough test of energies, one molecule's ligand exchanges in r²SCAN+rVV10 released this share of a whole cycle's measured heat, which includes the film's condensation: 72% for Al₂O₃.", "In 97 random steps of this kind, searched with one potential, a second search with twice the tries found a path more than 0.1 eV lower, or one with no barrier, in 16, where barriers averaged 0.9 eV. Three slower ones hadn't ended, and neither search can find a mechanism that wasn't among its routes.", "On our structures, mostly of non-metals, VASP's single points repeated 133 of r²SCAN+rVV10's barriers to 0.008 eV on average (1% of their mean size), and 159 reaction energies to 0.012 eV (1%). A finer k-mesh moved such values by under 0.01 eV on average (under 1%), and by 0.17 eV at most.", "Energies are electronic ones, extrapolated to no smearing, with no zero-point, thermal or entropy terms and no spin–orbit coupling. They hold for this slab and coverage, and the slab's size wasn't varied for this case."], "doubts": ["Some of these results are doubtful; see the notes after them."], "reacting_bonds": {"site_and_mechanism": "at the grafted Co, with the molecule's hydrogen going straight to the C₅H₅", "bonds_to_form": ["H138–C127", "Co126–O137"], "bonds_to_break": ["O137–H138"], "bonds_free_to_break_or_stay": ["Co126–C127", "Co126–C128", "Co126–C129", "Co126–C130", "Co126–C131"]}, "outcome": "One saddle was found on the path. The path's largest rise is from the adsorbed complex to the products apart.", "values": [{"quantity": "barrier", "definition": "The energy of the saddle less that of the adsorbed complex. The path itself starts 0.23 eV above the latter, and no barrier between those two was calculated.", "eV": {"r²SCAN+rVV10": 1.11, "HSE06-D3(BJ)": 1.34, "rev-vdW-DF2": 1.11, "RPBE": 1.12, "ωB97M-V": 1.48}, "agreement": "The slab's 4 methods with dispersion span 0.37 eV, or 33% of r²SCAN+rVV10's value.", "zero_point_term_to_add_eV": {"r²SCAN+rVV10": -0.12}}, {"quantity": "saddle's energy from the gas", "definition": "The energy of the saddle less that of the reactants apart. It's negative where the saddle lies below the gas's level.", "eV": {"r²SCAN+rVV10": -0.24, "HSE06-D3(BJ)": 0.05, "rev-vdW-DF2": -0.06, "RPBE": 0.45, "ωB97M-V": 0.1}, "agreement": "The slab's 4 methods with dispersion disagree on the sign, and span 0.34 eV, or 142% of r²SCAN+rVV10's value. RPBE, without dispersion, has the opposite sign to r²SCAN+rVV10.", "zero_point_term_to_add_eV": {"r²SCAN+rVV10": -0.02}}, {"quantity": "reverse barrier", "definition": "The energy of the saddle less that of the path's end.", "eV": {"r²SCAN+rVV10": 0.69, "HSE06-D3(BJ)": 0.56, "rev-vdW-DF2": 0.62, "RPBE": 0.69, "ωB97M-V": 0.63}, "agreement": "The slab's 4 methods with dispersion span 0.13 eV, or 19% of r²SCAN+rVV10's value.", "zero_point_term_to_add_eV": {"r²SCAN+rVV10": -0.13}}, {"quantity": "largest rise", "definition": "Each method's own largest rise from one state to a later one, between the reactants and the products, among the states that it calculated. In r²SCAN+rVV10 it's from the adsorbed complex to the products apart.", "eV": {"r²SCAN+rVV10": 1.93, "HSE06-D3(BJ)": 1.52, "rev-vdW-DF2": 2.15, "RPBE": 1.12, "ωB97M-V": 1.61}, "agreement": "The slab's 4 methods with dispersion span 0.63 eV, or 33% of r²SCAN+rVV10's value.", "zero_point_term_to_add_eV": {"r²SCAN+rVV10": -0.07}}, {"quantity": "adsorption energy", "definition": "The energy of the adsorbed complex less that of the reactants apart. It's negative where the gas binds, before it reacts. Only places near the reacting sites were searched.", "eV": {"r²SCAN+rVV10": -1.35, "HSE06-D3(BJ)": -1.29, "rev-vdW-DF2": -1.18, "RPBE": -0.67, "ωB97M-V": -1.38}, "agreement": "The slab's 4 methods with dispersion agree on the sign, and span 0.20 eV, or 15% of r²SCAN+rVV10's value. RPBE, without dispersion, has the same sign as r²SCAN+rVV10.", "zero_point_term_to_add_eV": {"r²SCAN+rVV10": 0.1}}, {"quantity": "reaction energy", "definition": "The energy of the products apart less that of the reactants apart. It's negative where the step releases energy. The surface after was relaxed from this path's end, and may not be in its lowest form.", "eV": {"r²SCAN+rVV10": 0.58, "HSE06-D3(BJ)": 0.23, "rev-vdW-DF2": 0.97, "RPBE": 0.31, "ωB97M-V": 0.23}, "agreement": "The slab's 4 methods with dispersion agree on the sign, and span 0.74 eV, or 128% of r²SCAN+rVV10's value. RPBE, without dispersion, has the same sign as r²SCAN+rVV10.", "zero_point_term_to_add_eV": {"r²SCAN+rVV10": 0.03}}, {"quantity": "reaction energy before anything leaves", "definition": "The energy of the path's end less that of the reactants apart.", "eV": {"r²SCAN+rVV10": -0.93, "HSE06-D3(BJ)": -0.51, "rev-vdW-DF2": -0.68, "RPBE": -0.24, "ωB97M-V": -0.53}, "agreement": "The slab's 4 methods with dispersion agree on the sign, and span 0.42 eV, or 45% of r²SCAN+rVV10's value. RPBE, without dispersion, has the same sign as r²SCAN+rVV10.", "zero_point_term_to_add_eV": {"r²SCAN+rVV10": 0.11}}, {"quantity": "desorption energy of what leaves", "definition": "The energy of the products apart less that of the path's end. It includes the surface's relaxation afterwards, and no barrier to it was searched for.", "eV": {"r²SCAN+rVV10": 1.51, "HSE06-D3(BJ)": 0.74, "rev-vdW-DF2": 1.66, "RPBE": 0.55, "ωB97M-V": 0.76}, "agreement": "The slab's 4 methods with dispersion agree on the sign, and span 0.92 eV, or 61% of r²SCAN+rVV10's value. RPBE, without dispersion, has the same sign as r²SCAN+rVV10.", "zero_point_term_to_add_eV": {"r²SCAN+rVV10": -0.08}}], "rate_constants": {"about": "log₁₀ of rates in s⁻¹ over one saddle at one site, by harmonic transition-state theory. Each takes its method's energies, and r²SCAN+rVV10's quantum vibrations of the atoms that the zero-point terms cover, with those under 50 cm⁻¹ raised to that. The spread is that of the methods with dispersion. It isn't the whole error, since tunnelling, other paths, anharmonic motion and the other atoms' entropy are left out. None is given where a barrier is too low for the theory, or from a molecule that the method binds by under 3kT. They haven't been checked against measurements, and aren't rates of growth or etching.", "tables": [{"of": "From the gas over the saddle. It's for a free site and an ideal gas at 1 Torr, and holds while adsorbed molecules mostly desorb again. None is given where they would mostly fill the site. The products lie above this saddle, so the whole step can be far slower.", "rates": [{"celsius": 300, "log10_per_second": {"r²SCAN+rVV10": null, "HSE06-D3(BJ)": 1.7, "rev-vdW-DF2": 2.7, "RPBE": -1.9, "ωB97M-V": null}}, {"celsius": 400, "log10_per_second": {"r²SCAN+rVV10": 3.9, "HSE06-D3(BJ)": 1.7, "rev-vdW-DF2": 2.5, "RPBE": -1.3, "ωB97M-V": 1.3}, "spread_in_decades": 2.6}]}, {"of": "From the adsorbed complex over the saddle. The molecule can desorb instead, so this doesn't rank gases by how readily they react. The products lie above this saddle, so the whole step can be far slower.", "rates": [{"celsius": 100, "log10_per_second": {"r²SCAN+rVV10": -0.8, "HSE06-D3(BJ)": -3.8, "rev-vdW-DF2": -0.9, "RPBE": -0.9, "ωB97M-V": -5.8}, "spread_in_decades": 5.0}, {"celsius": 200, "log10_per_second": {"r²SCAN+rVV10": 2.1, "HSE06-D3(BJ)": -0.3, "rev-vdW-DF2": 2.0, "RPBE": 2.0, "ωB97M-V": -1.9}, "spread_in_decades": 4.0}, {"celsius": 300, "log10_per_second": {"r²SCAN+rVV10": 3.9, "HSE06-D3(BJ)": 2.0, "rev-vdW-DF2": 3.9, "RPBE": 3.9, "ωB97M-V": 0.7}, "spread_in_decades": 3.2}, {"celsius": 400, "log10_per_second": {"r²SCAN+rVV10": 5.3, "HSE06-D3(BJ)": 3.6, "rev-vdW-DF2": 5.2, "RPBE": 5.2, "ωB97M-V": 2.5}, "spread_in_decades": 2.8}]}, {"of": "Backwards from the path's end over the saddle. The molecule can desorb instead, so this doesn't rank gases by how readily they react.", "rates": [{"celsius": 100, "log10_per_second": {"r²SCAN+rVV10": 5.2, "HSE06-D3(BJ)": 7.0, "rev-vdW-DF2": 6.1, "RPBE": 5.2, "ωB97M-V": 6.1}, "spread_in_decades": 1.8}, {"celsius": 200, "log10_per_second": {"r²SCAN+rVV10": 6.9, "HSE06-D3(BJ)": 8.3, "rev-vdW-DF2": 7.6, "RPBE": 6.9, "ωB97M-V": 7.6}, "spread_in_decades": 1.4}, {"celsius": 300, "log10_per_second": {"r²SCAN+rVV10": 8.0, "HSE06-D3(BJ)": 9.2, "rev-vdW-DF2": 8.6, "RPBE": 8.0, "ωB97M-V": 8.5}, "spread_in_decades": 1.2}, {"celsius": 400, "log10_per_second": {"r²SCAN+rVV10": 8.8, "HSE06-D3(BJ)": 9.8, "rev-vdW-DF2": 9.3, "RPBE": 8.7, "ωB97M-V": 9.2}, "spread_in_decades": 1.0}]}]}, "notes": ["A separate search over sites and conformers found no product of this equation alone that lies more than 0.05 eV below this path's."], "states": {"about": "All of these are r²SCAN+rVV10's, unless a key names another method. An atom's number is its place in the cell, and a bonded neighbour is any atom within about 1.3 times the sum of the covalent radii, which at a saddle can be a mere contact. Energies count from the surface before the step, with any arriving gas far away. An imaginary wavenumber is from DFT's curvature along a direction that the optimiser's model gave, so its size is a lower limit. Stiff vibrations are the harmonic ones above 1300 cm⁻¹, of the atoms around the reacting bonds alone. Atoms' moments are Hirshfeld's. A slab's gap and edges are those of the whole thin slab at its k-points, surface states and underside included, so they aren't the material's own. Where a molecule has no bound empty level, its LUMO is a state of its box. The dipole is the whole cell's, and is positive where its positive end is on top.", "in_order": [{"state": "the surface before the step", "is": "a minimum", "lengths_Å": {"Co126–C127": 2.1, "Co126–C128": 2.08, "Co126–C129": 2.03, "Co126–C130": 2.03, "Co126–C131": 2.11}, "bonded_neighbours_Å": {"Co126": "O121 1.83, O109 1.93, C130 2.03, C129 2.03, C128 2.08, C127 2.10, C131 2.11", "C127": "H132 1.08, C131 1.41, C128 1.44, Co126 2.10", "C128": "H133 1.09, C129 1.42, C127 1.44, Co126 2.08", "C129": "H134 1.08, C128 1.42, C130 1.43, Co126 2.03", "C130": "H135 1.08, C131 1.42, C129 1.43, Co126 2.03", "C131": "H136 1.08, C127 1.41, C130 1.42, Co126 2.11"}, "bader_charges_e": {"Co126": 0.9, "C127": -0.12, "C128": -0.21, "C129": -0.1, "C130": -0.11, "C131": -0.11}, "moments_muB": {"cell": 1.0, "Co126": 0.88}, "gap_eV": {"r²SCAN+rVV10": 2.1, "HSE06-D3(BJ)": 3.79}, "band_edges_from_the_vacuum_eV": {"r²SCAN+rVV10": {"highest_filled": -4.68, "lowest_empty": -2.57}, "HSE06-D3(BJ)": {"highest_filled": -5.58, "lowest_empty": -1.78}}, "dipole_e_Å": 0.09}, {"state": "the arriving gas", "is": "a molecule of H₂O", "lengths_Å": {"O137–H138": 0.96}, "stiff_vibrations_per_cm": [1642, 3811, 3913], "bonded_neighbours_Å": {"O137": "H138 0.96, H139 0.96", "H138": "O137 0.96"}, "bader_charges_e": {"O137": -1.13, "H138": 0.57}, "homo_lumo_gap_eV": {"r²SCAN+rVV10": 7.22, "HSE06-D3(BJ)": 7.97}}, {"state": "the adsorbed complex", "is": "a minimum off the path, the lowest that was found with the gas whole, which may lie at another site", "energy_eV": -1.35, "lengths_Å": {"O137–H138": 0.96, "O137–Hf101": 2.29, "H139–O121": 1.6}, "bonded_neighbours_Å": {"Hf101": "O80 2.06, O105 2.10, O113 2.16, O95 2.16, O111 2.16, O89 2.24, O137 2.29", "O121": "Co126 1.85, Hf97 1.98", "O137": "H138 0.96, H139 1.02, Hf101 2.29", "H138": "O137 0.96", "H139": "O137 1.02"}, "bader_charges_e": {"Hf101": 2.74, "O121": -1.24, "O137": -1.24, "H138": 0.59, "H139": 0.65, "sum over the atoms from the gas": 0.01}, "moments_muB": {"cell": 1.0, "Co126": 0.88}, "gap_eV": {"r²SCAN+rVV10": 2.07, "HSE06-D3(BJ)": 3.81}, "dipole_e_Å": 0.26, "other_bonds_since_the_reactants": "Hf101–O137 formed"}, {"state": "the path's start", "is": "a minimum", "energy_eV": -1.12, "lengths_Å": {"H138–C127": 2.19, "Co126–O137": 3.05, "O137–H138": 0.98, "Co126–C127": 2.12, "Co126–C128": 2.11, "Co126–C129": 2.08, "Co126–C130": 2.05, "Co126–C131": 2.04}, "other_bonds_since_the_reactants": "Hf107–O137 formed"}, {"state": "the saddle", "is": "a saddle", "energy_eV": -0.24, "lengths_Å": {"H138–C127": 1.24, "Co126–O137": 2.87, "O137–H138": 1.52, "Co126–C127": 2.14, "Co126–C128": 2.15, "Co126–C129": 2.13, "Co126–C130": 2.04, "Co126–C131": 2.02}, "angles_deg": {"O137–H138–C127": 168, "Co126–C127–H138": 68, "H138–O137–Co126": 43, "C127–Co126–O137": 65, "C128–Co126–O137": 83, "C129–Co126–O137": 121, "C130–Co126–O137": 133, "C131–Co126–O137": 95}, "imaginary_wavenumber_per_cm": 335, "bonded_neighbours_Å": {"Co126": "O121 1.80, O109 1.91, C131 2.02, C130 2.04, C129 2.13, C127 2.14, C128 2.15", "C127": "H132 1.09, H138 1.24, C128 1.47, C131 1.48, Co126 2.14", "C128": "H133 1.08, C129 1.39, C127 1.47, Co126 2.15", "C129": "H134 1.08, C128 1.39, C130 1.44, Co126 2.13", "C130": "H135 1.08, C131 1.40, C129 1.44, Co126 2.04", "C131": "H136 1.08, C130 1.40, C127 1.48, Co126 2.02", "O137": "H139 0.96, Hf107 2.07", "H138": "C127 1.24"}, "bader_charges_e": {"Co126": 1.04, "C127": -0.19, "C128": -0.11, "C129": -0.13, "C130": -0.09, "C131": -0.11, "O137": -1.24, "H138": 0.3}, "moments_muB": {"cell": 1.0, "Co126": 0.95}, "gap_eV": {"r²SCAN+rVV10": 1.99, "HSE06-D3(BJ)": 4.12}, "dipole_e_Å": 0.59, "other_bonds_since_the_reactants": "Hf107–O137 formed"}, {"state": "the path's end", "is": "a minimum", "energy_eV": -0.93, "lengths_Å": {"H138–C127": 1.09, "Co126–O137": 2.04, "O137–H138": 2.4, "Co126–C127": 2.57, "Co126–C128": 2.2, "Co126–C129": 2.07, "Co126–C130": 1.98, "Co126–C131": 2.06}, "bonded_neighbours_Å": {"Co126": "O121 1.82, O109 1.95, O137 2.04, C130 1.98, C131 2.06, C129 2.07, C128 2.20", "C127": "H138 1.09, H132 1.10, C128 1.51, C131 1.51", "C128": "H133 1.08, C129 1.39, C127 1.51, Co126 2.20", "C129": "H134 1.09, C128 1.39, C130 1.44, Co126 2.07", "C130": "H135 1.08, C131 1.41, C129 1.44, Co126 1.98", "C131": "H136 1.08, C130 1.41, C127 1.51, Co126 2.06", "O137": "H139 0.96, Co126 2.04, Hf107 2.11", "H138": "C127 1.09"}, "bader_charges_e": {"Co126": 1.16, "C127": 0.07, "C128": -0.1, "C129": -0.14, "C130": -0.1, "C131": -0.11, "O137": -1.24, "H138": 0.04}, "moments_muB": {"cell": 1.0, "Co126": 1.01}, "gap_eV": {"r²SCAN+rVV10": 1.89, "HSE06-D3(BJ)": 3.72}, "dipole_e_Å": 0.55, "other_bonds_since_the_reactants": "Hf107–O137 formed"}, {"state": "the surface after the step", "is": "a minimum", "lengths_Å": {"Co126–O137": 1.88}, "stiff_vibrations_per_cm": [3800], "bonded_neighbours_Å": {"Co126": "O121 1.76, O137 1.88, O109 1.98", "O137": "H139 0.96, Co126 1.88, Hf107 2.18"}, "bader_charges_e": {"Co126": 1.15, "O137": -1.24}, "moments_muB": {"cell": 3.0, "Co126": 2.54, "O121": 0.21, "O109": 0.12}, "gap_eV": {"r²SCAN+rVV10": 1.84, "HSE06-D3(BJ)": 4.36}, "band_edges_from_the_vacuum_eV": {"r²SCAN+rVV10": {"highest_filled": -5.51, "lowest_empty": -3.67}, "HSE06-D3(BJ)": {"highest_filled": -6.73, "lowest_empty": -2.37}}, "dipole_e_Å": 0.2, "other_bonds_since_the_reactants": "Hf107–O137 formed"}, {"state": "the leaving gas", "is": "a molecule of C₅H₆", "lengths_Å": {"H138–C127": 1.1}, "bonded_neighbours_Å": {"C127": "H132 1.10, H138 1.10, C131 1.50, C128 1.50", "C128": "H133 1.08, C129 1.35, C127 1.50", "C129": "H134 1.08, C128 1.35, C130 1.46", "C130": "H135 1.08, C131 1.35, C129 1.46", "C131": "H136 1.08, C130 1.35, C127 1.50", "H138": "C127 1.10"}, "bader_charges_e": {"C127": 0.02, "C128": -0.05, "C129": -0.04, "C130": -0.04, "C131": -0.05, "H138": 0.03}, "homo_lumo_gap_eV": {"r²SCAN+rVV10": 4.15, "HSE06-D3(BJ)": 5.0}}]}, "structures": {"about": "Positions in Å of the reacting groups and the atoms that hold them, with the vacuum along +z. The slab is periodic in its plane, so two bonded atoms may be printed a cell apart. The minima and saddles are r²SCAN+rVV10's.", "the path's start": "Hf107 -0.59 10.89 15.14; O109 -1.51 8.89 15.48; O121 -3.75 8.70 16.70; Co126 -2.07 8.22 17.21; C127 -1.25 8.56 19.14; C128 -0.28 7.96 18.30; C129 -0.79 6.70 17.84; C130 -2.09 6.54 18.39; C131 -2.39 7.70 19.16; H132 -1.14 9.49 19.68; H133 0.65 8.40 17.99; H134 -0.20 5.97 17.31; H135 -2.76 5.72 18.19; H136 -3.33 7.90 19.66; O137 -1.08 11.10 17.33; H138 -1.36 10.27 17.78; H139 -1.76 11.77 17.41", "the saddle": "Hf107 -0.61 10.92 15.22; O109 -1.52 8.83 15.47; O121 -3.73 8.61 16.70; Co126 -2.05 8.25 17.21; C127 -0.99 8.86 18.97; C128 -0.17 7.91 18.20; C129 -0.84 6.71 18.04; C130 -2.13 6.82 18.67; C131 -2.24 8.11 19.22; H132 -0.53 9.47 19.75; H133 0.78 8.17 17.74; H134 -0.43 5.84 17.53; H135 -2.91 6.07 18.65; H136 -3.11 8.50 19.72; O137 -1.15 10.97 17.22; H138 -1.21 9.81 18.20; H139 -1.63 11.78 17.45", "the path's end": "Hf107 -0.62 10.90 15.20; O109 -1.50 8.80 15.36; O121 -3.70 8.73 16.70; Co126 -1.97 8.66 17.24; C127 -0.75 9.06 19.47; C128 -0.10 8.29 18.34; C129 -0.83 7.14 18.06; C130 -2.13 7.29 18.66; C131 -2.16 8.55 19.29; H132 -0.32 8.80 20.45; H133 0.87 8.52 17.92; H134 -0.46 6.29 17.50; H135 -2.95 6.60 18.56; H136 -3.03 8.96 19.78; O137 -1.42 10.62 17.12; H138 -0.66 10.14 19.34; H139 -2.01 11.29 17.47"}, "notes_on_the_results": {"doubts": ["The total spin changes between the path's end and the products apart. The crossing between the spin states wasn't calculated, and may lie higher or slow the step.", "In the adsorbed complex, from which the barrier counts, the gas is bonded to Hf101 and not to the reacting site. By the saddle that hold has given way to Hf107–O137, and the value includes that change."]}, "run_times": ["search for the lowest product with the learned potential PET-MAD and D3(BJ), 2 runs (139 to 147 atoms): 615 to 662 s each on 16 vCPUs (AMD EPYC).", "first guesses at the step's saddles with the learned potential PET-MAD and D3(BJ), 2 runs (139 to 147 atoms): 573 to 778 s each on 16 vCPUs (AMD EPYC).", "relaxations with a learned potential, and not DFT, 3 runs (128 to 139 atoms): 35 to 62 s each on one shared H100.", "checks of the proposed structures with the learned potential PET-MAD and D3(BJ), 3 runs (139 to 147 atoms): 41 to 284 s each on 8 vCPUs (AMD EPYC, Intel Xeon).", "r²SCAN+rVV10 relaxation in our DFT code, with the learned potential PET-MAD choosing the steps, 16 runs (126 to 139 atoms): 44 to 1,520 s each on 16 vCPUs (AMD EPYC, Intel Xeon).", "r²SCAN+rVV10 single point in our DFT code, with a search for lower electronic states, 19 runs (126 to 139 atoms): 99 to 876 s each on 16 vCPUs (AMD EPYC, Intel Xeon, Intel Xeon 6975P-C).", "r²SCAN+rVV10 relaxation of a molecule in our DFT code, with the learned potential PET-MAD choosing the steps (21 atoms): 61 s on 16 vCPUs (AMD EPYC).", "r²SCAN+rVV10 single point of a molecule in our DFT code, with a search for lower electronic states (21 atoms): 43 s on 16 vCPUs (Intel Xeon).", "search for the step's paths with the learned potential PET-MAD and D3(BJ) (139 atoms): 3,765 s on 16 vCPUs (Intel Xeon).", "searches for saddles and their ends with a learned potential, and not DFT, 3 runs (139 atoms): 11 to 793 s each on one shared H100.", "turning groups about their bonds, with no energies: 3 s on 4 vCPUs (AMD EPYC).", "r²SCAN+rVV10 relaxation of a molecule in our DFT code, with the learned potential PET-MAD choosing the steps, 3 runs (3 to 11 atoms): 12 to 28 s each on 8 vCPUs (AMD EPYC).", "r²SCAN+rVV10 single point of a molecule in our DFT code, with a search for lower electronic states, 3 runs (3 to 11 atoms): 15 to 44 s each on 8 vCPUs (AMD EPYC).", "r²SCAN+rVV10 search for saddles and their ends in our DFT code, with the learned potential PET-MAD choosing the steps (139 atoms): 5,335 s on 16 vCPUs (Intel Xeon).", "rev-vdW-DF2 single point of a molecule in our DFT code, with a search for lower electronic states, 2 runs (3 to 11 atoms): 11 to 28 s each on 8 vCPUs (AMD EPYC, AMD EPYC 9755).", "RPBE single point of a molecule in our DFT code, with a search for lower electronic states, 2 runs (3 to 11 atoms): 6 to 8 s each on 8 vCPUs (AMD EPYC).", "HSE06-D3(BJ) single point of a molecule in our DFT code, with a search for lower electronic states, 2 runs (3 to 11 atoms): 12 to 33 s each on 8 vCPUs (AMD EPYC, AMD EPYC 9755).", "ωB97M-V single point of a molecule in our DFT code, with a search for lower electronic states, 2 runs (3 to 11 atoms): 34 to 55 s each on 8 vCPUs (AMD EPYC).", "rev-vdW-DF2 single point in our DFT code, with a search for lower electronic states (136 atoms): 193 s on 16 vCPUs (AMD EPYC).", "RPBE single point in our DFT code, with a search for lower electronic states (136 atoms): 123 s on 16 vCPUs (AMD EPYC).", "HSE06-D3(BJ) single point in our DFT code, with a search for lower electronic states (136 atoms): 31 s on one H100.", "ωB97M-V single point in our DFT code, with a search for lower electronic states (136 atoms): 78 s on one H100.", "rev-vdW-DF2 single points on 4 structures in our DFT code, with a search for lower electronic states (139 atoms): 717 s on 16 vCPUs (Intel Xeon).", "RPBE single points on 4 structures in our DFT code, with a search for lower electronic states (139 atoms): 687 s on 16 vCPUs (Intel Xeon 6975P-C).", "HSE06-D3(BJ) single points on 4 structures in our DFT code, with a search for lower electronic states (139 atoms): 135 s on one H100.", "ωB97M-V single points on 4 structures in our DFT code, with a search for lower electronic states (139 atoms): 305 s on one H100.", "r²SCAN+rVV10 force constants by finite differences in our DFT code, 5 runs (128 to 139 atoms): 2,215 to 4,863 s each on 16 vCPUs (AMD EPYC, Intel Xeon).", "r²SCAN+rVV10 force constants by finite differences in our DFT code, 2 runs (3 to 11 atoms): 35 to 161 s each on 8 vCPUs (AMD EPYC)."]}